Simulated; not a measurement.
{"formula": "MgAg8Ga4", "space_group": "C2/m", "property": "Bader charges", "method": {"name": "r²SCAN, with Bader's analysis of the density", "program": "our DFT code", "known_error": "In our tests on over 100 crystals, our DFT code's and VASP's mean charges of an element differed by 0.01 e in the median, and by about 0.3 e at most, in perchlorates, where our DFT code's match a calculation with all the electrons."}, "notes": ["Sites are numbered by element in the order of the structure's list, and are given only where an element's atoms differ by 0.05 e or more.", "A Bader charge is not an oxidation state: in a salt it's usually smaller, and in an alloy it also counts how the atoms share the space.", "Our own script averages the atoms' charges, and gives any maximum of the density on a bond between two like atoms of a non-metal or metalloid to those atoms.", "Electrons between the atoms, as in an electride, count as an atom's unless the density has a maximum there."], "structure": {"cell": {"a": 8.965, "b": 4.126, "c": 11.954, "beta": 91.38}, "sites": [["Mg", "2a", 0, 0, 0], ["Ag", "4i", 0.0666, 0, 0.7699], ["Ag", "4i", 0.2402, 0, 0.3124], ["Ag", "4i", 0.3095, 0, 0.0776], ["Ag", "4i", 0.4515, 0, 0.6135], ["Ga", "4i", 0.1478, 0, 0.5399], ["Ga", "4i", 0.3761, 0, 0.8422]], "relaxed_in": "r²SCAN", "starting_structure": "a calculated one from the Alexandria database"}, "values": {"mean_charges_e": {"Mg": 1.58, "Ag": -0.24, "Ga": 0.09}, "charges_of_unlike_sites_e": {"Ag1": -0.25, "Ag2": -0.08, "Ag3": -0.51, "Ag4": -0.13, "Ga1": 0.18, "Ga2": 0.0}, "mean_basin_volumes_Å3": {"Mg": 6.0, "Ag": 18.6, "Ga": 16.6}}, "ground_state": {"method": "r²SCAN", "program": "our DFT code", "energy_above_hull_meV_per_atom": 38, "magnetic_order": "none"}, "run_times": {"this_property": ["Our DFT code, r²SCAN single point with Bader charges (13 atoms, 432 k-points): 28 s on 16 vCPUs (Intel Xeon)."]}}